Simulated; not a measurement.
{"formula": "K2InSb", "space_group": "Pbcm", "property": "plasma frequency and Fermi velocity", "method": {"name": "r²SCAN+rVV10", "program": "The DFT code and BoltzTraP2 26.3.1", "known_error": "In our tests on 28 metals, its plasma frequencies missed the measured ones by 13% in the median and were mostly too high, most of all in the magnets Fe and FeSn, at 1.7 and 2.6 times the measured."}, "notes": ["BoltzTraP2 interpolated the bands from 180 irreducible k-points. The sums over the Fermi surface are at 300 K, without spin–orbit coupling. The plasma frequency is Drude's, unscreened. All electrons are taken to have one mean free path λ, which isn't calculated. Correlations that make electrons heavier are left out."], "caution": "Some of these results are doubtful; see the notes after them.", "values": {"plasma_frequency_eV": 0.23, "rms_fermi_velocity_1e5_m_per_s": 1.32, "resistivity_times_mean_free_path_1e-16_ohm_m2": null, "lowest_plasma_frequency_eV": 0.13, "highest_plasma_frequency_eV": 0.27, "resistivity_times_mean_free_path_along_best_axis_1e-16_ohm_m2": null, "resistivity_times_mean_free_path_along_worst_axis_1e-16_ohm_m2": null}, "structure": {"cell": {"a": 6.93, "b": 13.585, "c": 5.913}, "sites": [["K", "4d", 0.081, 0.1613, 0.25], ["K", "4d", 0.3271, 0.477, 0.25], ["In", "4c", 0.5794, 0.25, 0], ["Sb", "4d", 0.1799, 0.8946, 0.25]], "relaxed_in": "r²SCAN+rVV10", "starting_structure": "a calculated one, made by putting other elements into a structure from the Materials Project or the Crystallography Open Database and relaxing it with the learned potential PET-OMat"}, "ground_state": {"method": "r²SCAN+rVV10", "program": "dft", "energy_above_hull_meV_per_atom": 6, "magnetic_order": "none"}, "notes_on_the_results": {"notes": ["The plasma frequency is 0.27 eV along c, 0.26 along b and 0.13 along a, with a root mean square of 0.23. On their own k-mesh, these sums have 0.041 states per eV and atom at the Fermi level.", "The resistivity times λ is 1000 × 10⁻¹⁶ Ω m² along b, 1000 along c and 3200 along a, with a harmonic mean of 1300. A product of over 999 isn't given as a value, since it is only rough, and the k-mesh's noise can make it far too low.", "A plasma frequency under 0.2 eV may be mostly the k-mesh's noise.", "In this method it has few carriers, whose number rests on a slight overlap of the bands, so these figures are only rough.", "The remaining notes are on the crystal's structure and ground state.", "The ground state's bands, in r²SCAN+rVV10, touch or overlap only slightly, and that functional can close a real gap.", "Spin–orbit coupling takes the ground state's density of states at the Fermi level from 0.06 to 0.08 per eV per atom."]}, "run_times": {"this_property": ["r²SCAN+rVV10 single point with band energies, 5 runs (16 atoms, 80 k-points): from 10 s (bands at 36 k-points) to 61 s (bands at 320 k-points) on 16 vCPUs, summing to 3.4 min.", "BoltzTraP2, band interpolation and Boltzmann transport, 3 runs (16 atoms): from 3 s (5 bands, 36 irreducible k-points) to 4 s (6 bands, 180 irreducible k-points) on 4 vCPUs (AMD EPYC), summing to 11 s.", "Together these used 54 vCPU-minutes."]}}